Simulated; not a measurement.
{"formula": "CoRu4Ir", "space_group": "Amm2", "property": "relaxed structure and formation energy", "method": {"name": "r²SCAN", "program": "dft", "known_error": "On magnetic metals in our tests, it missed measured formation enthalpies by 0.08 eV per atom and volumes by 2% on average. Its competing phases and elements may have used any of our builds. Put on one zero, their energies agreed within 0.13 meV per atom in nine of ten, but about one magnetic run in fifty ended in another state."}, "notes": ["A learned potential took the relaxation's first steps, and DFT finished it. No distortion of lower symmetry was looked for, except any that an order of spins or orbitals brings, so the crystal may be unstable against one.", "The values with spin–orbit coupling rest on a further run, with no atom moved and the spins started along c. All the others leave it out.", "The hull is built from a list of measured and predicted phases of these elements, in the same method. Most of those were relaxed by a learned potential and then loosely by DFT, which in a few left the potential's cell as it was.", "In our tests the cohesive energies of 22 transition metals missed by 0.4 eV per atom on average, and a compound carries its elements' errors in proportion.", "The states at the Fermi level are averaged over about 0.1 eV.", "A label such as Ru1 counts that element's sites, in the structure's order.", "The formation energy is relative to ferromagnetic fcc Co (lower in r²SCAN than its usual form), hcp Ru and fcc Ir.", "Our list of phases has no other structure of this formula, so none was compared.", "r²SCAN puts the magnetic metals Cr, Fe and Co too low in energy beside many of their compounds, so one that has been made can seem unstable, most of all where that element is among its competing phases. In our tests, the formation energies of CoSb, Co₂P, Zr₂Co, HfCo₂, FeGe, FeSi and Cr₃Si lay about 0.1 to 0.2 eV per atom above measured ones, but those of Pt's alloys with Cr or Fe (CrPt₃, FePt, FePt₃ and Fe₃Pt) lay about as far below.", "r²SCAN can give a metal moments that are too large, or that the real one lacks, and can choose the wrong order."], "structure": {"cell": {"a": 4.233, "b": 2.699, "c": 13.893}, "sites": [["Co", "2a", 0, 0, 0], ["Ru", "2a", 0, 0, 0.3354], ["Ru", "2a", 0, 0, 0.6641], ["Ru", "2b", 0.5, 0, 0.1074], ["Ru", "2b", 0.5, 0, 0.4485], ["Ir", "2b", 0.5, 0, 0.7786]], "relaxed_in": "r²SCAN", "before_relaxation": {"source": "a calculated one from the Alexandria database", "space_group": "Amm2", "cell": {"a": 4.262, "b": 2.718, "c": 14.022}, "sites": [["Co", "2a", 0, 0, 0], ["Ru", "2a", 0, 0, 0.3361], ["Ru", "2a", 0, 0, 0.664], ["Ru", "2b", 0.5, 0, 0.107], ["Ru", "2b", 0.5, 0, 0.4485], ["Ir", "2b", 0.5, 0, 0.7783]]}}, "values": {"formation_energy_eV_per_atom": 0.048, "energy_above_hull_meV_per_atom": 87, "cohesive_energy_eV_per_atom": 6.12, "band_gap_eV": 0.0, "states_at_fermi_level_per_eV_per_atom": 0.85, "unenhanced_sommerfeld_coefficient_mJ_per_K2_per_mol_of_atoms": 1.99, "density_g_per_cm3": 13.71, "volume_Å3_per_atom": 13.23, "magnetic_order": "antiferromagnetic", "kind_of_order_is_decided_in_this_method": true, "net_moment_μB_per_formula_unit": 0.0, "formation_energy_with_spin_orbit_eV_per_atom": 0.045, "band_gap_with_spin_orbit_eV": 0.0, "states_at_fermi_level_with_spin_orbit_per_eV_per_atom": 0.85, "dimensions_of_bonding": 3, "is_polar": true, "nearest_neighbours_Å": {"Co–Ru": 2.59, "Ru–Ru": 2.59, "Ru–Ir": 2.63}, "neighbours": {"Co": "10 Ru (2 at 2.59, 4 at 2.61 and 4 at 2.65 Å) and 2 Co at 2.70 Å [anticuboctahedron]", "Ru1": "4 Ir at 2.63 Å, 6 Ru (2 at 2.64, 2 at 2.70 and 2 at 2.74 Å) and 2 Co at 2.65 Å [anticuboctahedron]", "Ru2": "8 Ru (4 at 2.63, 2 at 2.70 and 2 at 2.74 Å), 2 Ir at 2.65 Å and 2 Co at 2.65 Å [anticuboctahedron]", "Ru3": "8 Ru (2 at 2.59, 4 at 2.63 and 2 at 2.70 Å), 2 Co at 2.59 Å and 2 Ir at 2.74 Å [anticuboctahedron]", "Ru4": "6 Ru (2 at 2.59, 2 at 2.64 and 2 at 2.70 Å), 4 Co at 2.61 Å and 2 Ir at 2.72 Å [anticuboctahedron]", "Ir": "10 Ru at 2.63 to 2.74 Å and 2 Ir at 2.70 Å [anticuboctahedron]"}, "shortest_distances_of_other_pairs_Å": {"Co–Ir": 3.73}, "lowest_mixture_of_other_formulas": [{"formula": "Ru3Ir", "space_group": "P6_3/mmc", "share_of_atoms": 0.667, "formation_energy_eV_per_atom": -0.058, "structure_is_from": "the Materials Project"}, {"formula": "Co", "share_of_atoms": 0.167}, {"formula": "Ru", "share_of_atoms": 0.167}], "energy_above_that_mixture_meV_per_atom": 87}, "run_times": {"relaxation_and_ground_state": ["The learned potential PET-OMat, first guess at the structure, which DFT may not use (6 atoms): 10 s on 4 vCPUs (AMD EPYC).", "r²SCAN single point, 10 runs: from 10 s (6 atoms, 560 k-points, light settings) to 87 s (12 atoms, 270 k-points, spin-polarised, light settings) on 4 vCPUs, summing to 5.1 min.", "r²SCAN single point, 9 runs (spin-polarised): from 14 s (12 atoms, 320 k-points, light settings) to 2.2 min (24 atoms, 180 k-points, light settings) on 16 vCPUs, summing to 8.2 min.", "r²SCAN relaxation, 4 runs (spin-polarised): from 15 s (6 atoms, 1,080 k-points, 4 steps) to 64 s (12 atoms, 540 k-points, 4 steps) on 16 vCPUs, summing to 2.2 min.", "r²SCAN single point with band energies (12 atoms, 540 k-points, bands at 233 k-points, spin-polarised): 97 s on 16 vCPUs (Intel Xeon).", "r²SCAN single point with density of states (12 atoms, 144 k-points, 1,152-point k-mesh for the density of states, spin-polarised): 70 s on 16 vCPUs (Intel Xeon).", "r²SCAN+SOC single point with density of states (12 atoms, 144 k-points, 1,152-point k-mesh for the density of states): 2.0 min on 16 vCPUs (Intel Xeon).", "Together these used 4.4 vCPU-hours."]}}